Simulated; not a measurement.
{"formula": "La8CoAu2", "space_group": "C2/m", "property": "magnetic moments under pressure", "method": {"name": "r²SCAN, from cells of slightly less and more volume with the shape and atoms relaxed, at 0 K", "program": "dft", "known_error": "In our tests of r²SCAN on three strongly magnetic metals, the net moment's fall with pressure was within 12% of the measured one in two of them, but three times too small in YFe₂, and in 29 crystals whose d ln m/d ln V was 1 or more, another meta-GGA found no magnetic order in half, and typically differed by a factor of two in the rest."}, "notes": ["The values leave out spin–orbit coupling.", "The remaining notes are on the crystal's structure and ground state.", "r²SCAN puts the magnetic metals Cr, Fe and Co too low in energy beside many of their compounds, so one that has been made can seem unstable, most of all where that element is among its competing phases.", "r²SCAN can give a metal moments that are too large, or that the real one lacks, and can choose the wrong order."], "values": {"log_moment_slope_with_log_volume": 2.86, "hydrostatic_bulk_modulus_GPa": 26.1}, "structure": {"cell": {"a": 19.367, "b": 3.987, "c": 9.312, "beta": 93.53}, "sites": [["La", "4i", 0.0905, 0, 0.5134], ["La", "4i", 0.1535, 0, 0.9916], ["La", "4i", 0.2766, 0, 0.6621], ["La", "4i", 0.4951, 0, 0.807], ["Co", "2a", 0, 0, 0], ["Au", "4i", 0.3361, 0, 0.2651]], "relaxed_in": "r²SCAN", "starting_structure": "a calculated one from the Alexandria database"}, "ground_state": {"method": "r²SCAN", "program": "dft", "energy_above_hull_meV_per_atom": 48, "magnetic_order": "ferromagnetic", "kind_of_order_is_decided_in_this_method": false}, "notes_on_the_results": {"notes": ["With 2% less and more volume (steps of 0.02 in ln V), and the shape and atoms relaxed, in the same magnetic order, the pressure changes by +0.53 and −0.52 GPa, which is a bulk modulus of 26.1 GPa. Each 1% of volume changes a by 0.40%, b by 0.23% and c by 0.35%, and the angles too.", "The integral of the spin density's size, which is 0.33 μB per atom, changes by −5.59% when squeezed and by +5.86% when stretched, so d ln m/d ln V is 2.86. The net moment changes by +0.096 and −0.070 μB per formula unit."]}, "run_times": {"this_property": ["r²SCAN relaxation in a fixed cell, 9 runs (11 atoms, 270 k-points, spin-polarised): from 1.9 min to 6.8 min (both of those: 4 steps) on 16 vCPUs, summing to 41 min."]}}